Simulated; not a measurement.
{"formula": "SiC", "space_group": "R3m", "property": "refractive index and optical absorption", "method": {"name": "r²SCAN by independent particles, moved to HSE06's gap, without excitons, local fields, phonons or spin–orbit coupling", "program": "our DFT code", "known_error": "In our tests on 54 crystals with direct gaps over 1.2 eV, it missed the refractive index measured below the gap by 3% on average, while Abbe numbers were about a quarter too high, and absorption near the edge was often only half the measured."}, "notes": ["The onsets share the error of HSE06's gap. In our tests on 150 semiconductors to which it gave 1 to 4 eV, HSE06 missed the measured gap by 0.3 eV on average, and was up to about 1 eV too narrow in ionic ones.", "Coordinates of k are in the reciprocal axes of the conventional cell.", "The remaining notes are on the crystal's structure and ground state.", "The gap in r²SCAN is typically 20 to 30% too narrow, by our tests."], "caution": "Some of these results are doubtful; see the notes after them.", "values": {"refractive_index_at_long_wavelengths": 2.5, "electronic_permittivity": 6.24, "refractive_index_at_589_nm": 2.57, "refractive_index_at_589_nm_by_polarisation": {"across c": 2.56, "along c": 2.59}, "birefringence_at_long_wavelengths": 0.03, "birefringence_at_589_nm": 0.037, "abbe_number": 31, "onset_of_direct_absorption_at_1_per_μm_eV": 4.38, "onset_above_band_gap_eV": 1.65, "onset_of_direct_absorption_at_10_per_μm_eV": 5.72, "direct_absorption_at_589_nm_per_μm": 0, "efficiency_of_an_ideal_solar_cell_0.5_μm_thick_by_direct_absorption_percent": 0.0}, "measured": ["The measured birefringence is 0.0382, for yellow light, by interference fringes in a prism, on a nitrogen-doped crystal (Golightly, The Canadian Mineralogist, 1969).", "Measured on SiC (3C, F-43m): electronic permittivity 6.5.", "Measured on SiC (phase not stated): electronic permittivity 6.7 (table mostly at 300 K).", "Measured on SiC (phase not stated): electronic permittivity 6.7 (approximate).", "Measured on SiC (α, P63mc): refractive index 2.68.", "Measured on SiC (carborundum): refractive index 2.65 (single crystal, at 589 nm, in the basal plane).", "Measured on SiC (4-layer polytype, P63mc): refractive index 2.6041 (along c, 300 K, Cauchy fit).", "Measured on SiC (moissanite, P63mc): refractive index 2.67.", "Measured on SiC (α, P63mc): refractive index 2.654 (in the basal plane, 298 K).", "Measured on SiC (moissanite, hexagonal, P63mc): refractive index 2.69 (single crystal, at 589 nm, along c).", "Measured on SiC (phase not stated): refractive index 2.654.", "Measured on SiC (6H, P63mc): refractive index 2.65 (at 620 nm, in the basal plane, 293 K).", "Measured on SiC (moissanite, P63mc): refractive index 2.654 (single crystal, at 755 nm, along c)."], "structure": {"cell": {"a": 3.079, "c": 52.864}, "sites": [["Si", "3a", 0, 0, 0], ["Si", "3a", 0, 0, 0.0953], ["Si", "3a", 0, 0, 0.2381], ["Si", "3a", 0, 0, 0.381], ["Si", "3a", 0, 0, 0.5238], ["Si", "3a", 0, 0, 0.6191], ["Si", "3a", 0, 0, 0.8095], ["C", "3a", 0, 0, 0.0357], ["C", "3a", 0, 0, 0.131], ["C", "3a", 0, 0, 0.2739], ["C", "3a", 0, 0, 0.4168], ["C", "3a", 0, 0, 0.5595], ["C", "3a", 0, 0, 0.6548], ["C", "3a", 0, 0, 0.8453]], "relaxed_in": "r²SCAN", "starting_structure": "a calculated one from the Materials Project"}, "ground_state": {"method": "r²SCAN", "program": "our DFT code", "energy_above_hull_meV_per_atom": 0, "magnetic_order": "none"}, "notes_on_the_results": {"notes": ["Every transition is moved up by 0.58 eV, which makes the least direct gap 3.95 eV, as in HSE06. The band gap in HSE06 is 2.73 eV, and without phonons nothing is absorbed between the two.", "The transition across r²SCAN's least direct gap, at the zone-boundary point k = (0.5, 0, 0.5), is weak: its Kane energy 2|p|²/m is 0.02 eV, as a mean over polarisations (0.03 across c and 0.00 along c). The first transition at that point whose mean Kane energy is 1 eV or more lies 0.92 eV higher.", "Direct absorption that is under 1 per μm, but can still matter in a thick piece, begins at the least direct gap of 3.95 eV.", "Some polarisation reaches 1 per μm at 4.36 eV, and at 4.62 eV all of them do, a spread of 0.26 eV. By axis, it is first reached at 4.62 eV across c and 4.36 eV along c.", "Up to 11 eV, the mean ε₂, smoothed, has a peak of 18 at 8.0 eV.", "Sunlight (AM1.5G) offers 3.7 mA/cm² above the band gap of 2.73 eV, of which a film 500 nm thick on a mirror, with no reflection at its front, absorbs 0.0. With only the radiative loss of a perfect absorber with that gap, a film's efficiency would be 0.0%. That counts only direct absorption. With so indirect a gap a real film also absorbs with a phonon's help, as silicon does, and could be far more efficient.", "The remaining notes are on the crystal's structure and ground state.", "Another structure of this formula is level with the crystal within the error of its estimate. The estimate rests on a stored DFT result in VASP's r²SCAN, shifted by a fit to the scale of our DFT code's r²SCAN. Only the shift depends on a structure that a learned potential relaxed."]}, "run_times": {"this_property": ["Our DFT code, HSE06 single point with band energies (14 atoms, 64 k-points, bands at 1 k-point): 13 s on 16 vCPUs (AMD EPYC).", "Our DFT code, r²SCAN single point with independent-particle optics, 2 runs (14 atoms, 169 k-points): 10 s (1 k-point for the optics, 21 empty bands) and 1.9 min (36 empty bands) on 4 vCPUs (AMD EPYC).", "Together these used 12 vCPU-minutes."]}}